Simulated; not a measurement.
{"formula": "NaPtIrO6", "space_group": "P-31c", "property": "relaxed structure and formation energy", "method": {"name": "r²SCAN", "program": "Our DFT code, and our DFT code for spin–orbit coupling, in r²SCAN's locally collinear form", "known_error": "On oxides and halides in our tests, it missed measured formation enthalpies by 0.07 eV per atom and volumes by 1% on average. Its competing phases and elements may have used any of our builds. Put on one zero, their energies agreed within 0.13 meV per atom in nine of ten, but about one magnetic run in fifty ended in another state."}, "notes": ["A learned potential took the relaxation's first steps, and DFT finished it. No distortion of lower symmetry was looked for, except any that an order of spins or orbitals brings, so the crystal may be unstable against one.", "The hull is built from a list of measured and predicted phases of these elements, in the same method. Most of those were relaxed by a learned potential and then loosely by DFT, which in a few left the potential's cell as it was.", "In our tests the cohesive energies of 22 transition metals missed by 0.4 eV per atom on average, and a compound carries its elements' errors in proportion.", "The states at the Fermi level are averaged over about 0.1 eV.", "The formation energy is relative to bcc Na, fcc Pt, fcc Ir and O₂ molecules.", "Our list of phases has no other structure of this formula, so none was compared.", "Without a U, r²SCAN can turn an insulating oxide or halide with moments into a metal.", "The magnetic orders were compared without spin–orbit coupling, which is strong on Ir, and can change which is lowest.", "r²SCAN can give a metal moments that are too large, or that the real one lacks, and can choose the wrong order."], "caution": "Some of these results are doubtful; see the notes after them.", "values": {"formation_energy_eV_per_atom": -0.806, "energy_above_hull_meV_per_atom": 66, "cohesive_energy_eV_per_atom": 4.24, "band_gap_eV": 0.0, "states_at_fermi_level_per_eV_per_atom": 0.4, "unenhanced_sommerfeld_coefficient_mJ_per_K2_per_mol_of_atoms": 0.95, "density_g_per_cm3": 7.21, "volume_Å3_per_atom": 12.96, "magnetic_order": "antiferromagnetic", "kind_of_order_is_decided_in_this_method": false, "net_moment_μB_per_formula_unit": 0.0, "formation_energy_with_spin_orbit_eV_per_atom": -0.835, "band_gap_with_spin_orbit_eV": 0.0, "states_at_fermi_level_with_spin_orbit_per_eV_per_atom": 0.5, "dimensions_of_bonding": 3, "is_polar": false, "nearest_neighbours_Å": {"Ir–O": 1.92, "Pt–O": 1.97, "Na–O": 2.42}, "neighbours": {"Na": "6 O at 2.42 Å [NaO₆ octahedron]", "Pt": "6 O at 1.97 Å [PtO₆ octahedron, angles 77 to 95°]", "Ir": "6 O at 1.92 Å [IrO₆ octahedron, angles 80 to 94°]", "O": "1 Ir at 1.92 Å, 1 Pt at 1.97 Å (Ir–O–Pt 102°) and 1 Na at 2.42 Å"}, "shortest_distances_of_other_pairs_Å": {"Pt–Ir": 3.02, "Na–Pt": 3.9, "Na–Ir": 3.9}, "lowest_mixture_of_other_formulas": [{"formula": "Na2PtIrO6", "space_group": "C2/m", "share_of_atoms": 0.556, "formation_energy_eV_per_atom": -1.091, "structure_is_by_analogy": true}, {"formula": "IrO2", "space_group": "P4_2/mnm", "share_of_atoms": 0.167, "formation_energy_eV_per_atom": -0.949, "structure_is_from": "the Materials Project"}, {"formula": "PtO2", "space_group": "Pnnm", "share_of_atoms": 0.167, "formation_energy_eV_per_atom": -0.625, "structure_is_from": "the Materials Project"}, {"formula": "O2", "space_group": "C2/m", "share_of_atoms": 0.111, "formation_energy_eV_per_atom": -0.028, "structure_is_from": "the Materials Project"}], "energy_above_that_mixture_meV_per_atom": 66}, "structure": {"cell": {"a": 5.225, "c": 9.866}, "sites": [["Na", "2b", 0, 0, 0], ["Pt", "2c", "1/3", "2/3", 0.25], ["Ir", "2d", "2/3", "1/3", 0.25], ["O", "12i", 0.0083, 0.379, 0.6446]], "relaxed_in": "r²SCAN", "before_relaxation": {"source": "a calculated one from the Alexandria database", "space_group": "P-31c", "cell": {"a": 5.302, "c": 10.195}, "sites": [["Na", "2b", 0, 0, 0], ["Pt", "2c", "1/3", "2/3", 0.25], ["Ir", "2d", "2/3", "1/3", 0.25], ["O", "12i", 0.0083, 0.3799, 0.6463]]}}, "notes_on_the_results": {"notes": ["The values with spin–orbit coupling rest on a further run, with no atom moved and the spins started along c. All the others leave it out. In our tests on six compounds, our DFT code and VASP differed by 0.01 eV per atom on average in the coupling's effect on the formation energy. The states vary steeply with energy near the Fermi level, so their average can be far from the density at that level itself.", "Through its 6 O, Na shares corners with 6 Pt and 6 Ir. Through its 6 O, Pt shares edges with 3 Ir, and corners with 6 Na. Through its 6 O, Ir shares edges with 3 Pt, and corners with 6 Na.", "The magnetic order is undecided, since the lowest states are too close to rank with confidence.", "The starting structure's symmetry leaves electrons in a partly filled degenerate level, so strains that split it were tried too, and led to this state.", "A distortion to a lower symmetry shifts atoms by up to 0.02 Å, which is averaged out in the structure that is given.", "With spin–orbit coupling, Ir's spin density can point many ways within each atom, and r²SCAN has no unique form for that. The run with it takes the locally collinear form, which follows the spin's direction at each point. The gap and Ir's spin can depend strongly on that choice, and on the code. The projected form, which is our DFT code's default and takes only the spin along one axis, tends to give narrower gaps, and the multicollinear form wider ones. None is known to be the most accurate. We haven't tested this form's energies or densities of states against another code."]}, "run_times": {"relaxation_and_ground_state": ["The learned potential PET-MAD, first guess at the structure, which DFT may not use (18 atoms): 10 s on 4 vCPUs (Intel Xeon).", "Our DFT code, r²SCAN single point, 7 runs (18 atoms): from 11 s (150 k-points, light settings) to 55 s (150 k-points, spin-polarised, light settings) on 4 vCPUs (Intel Xeon), summing to 3.2 min.", "Our DFT code, r²SCAN single point, 24 runs (spin-polarised): from 10 s (36 atoms, 75 k-points, light settings) to 93 s (36 atoms, 250 k-points) on 16 vCPUs, summing to 11 min.", "Our DFT code, r²SCAN relaxation, 8 runs (spin-polarised): from 23 s (18 atoms, 196 k-points, 7 steps) to 2.5 min (36 atoms, 80 k-points, 10 steps) on 16 vCPUs (Intel Xeon), summing to 13 min.", "Our DFT code, r²SCAN single point with band energies (18 atoms, 405 k-points, bands at 268 k-points, spin-polarised): 1.9 min on 16 vCPUs (Intel Xeon).", "Our DFT code, r²SCAN single point (18 atoms, 108 k-points, with the density of states on a finer mesh, spin-polarised): 6.0 min on 4 vCPUs (Intel Xeon).", "Our DFT code, r²SCAN+SOC single point (18 atoms, 108 k-points, with the density of states on a finer mesh): 15 min on 16 vCPUs (Intel Xeon).", "Together these used 12 vCPU-hours."]}}